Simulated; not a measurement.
{"formula": "AgBiCr2O8", "space_group": "I-4", "property": "point defect", "of": {"defect": "Cr vacancy", "site": ["Cr", "2d", 0, 0.5, 0.75]}, "method": {"name": "DD-RSH-CAM supercell at one k-point, with the atoms held where r²SCAN left them after a search in PBEsol, and corrected for its size", "program": "VASP 6.6.1, with our DFT code for the band gap and the permittivities, and pydefect 0.10.1 for the correction"}, "notes": ["Each charge's spin was chosen at a k-point that splits degenerate levels, and in PBEsol unless another came close there, so a higher one may be the true one. Only the nearest neighbours are listed, so longer bonds may be left out.", "The remaining notes are on the crystal's structure and ground state.", "The gap in r²SCAN is typically 20 to 30% too narrow, by our tests.", "With spin–orbit coupling a gap in r²SCAN is usually too narrow, so it needn't be nearer the real one than the gap without."], "caution": "Some of these results are doubtful; see the notes after them.", "values": {"host_band_gap_eV": 3.3, "stable_charges": null, "transition_levels": [{"charges": "+2/+1", "above_valence_band_eV": 0.44, "below_conduction_band_eV": 2.86}, {"charges": "+1/-2", "above_valence_band_eV": null, "below_conduction_band_eV": null}, {"charges": "-2/-6", "above_valence_band_eV": 2.17, "below_conduction_band_eV": 1.13}]}, "structure": {"cell": {"a": 5.069, "c": 11.626}, "sites": [["Ag", "2a", 0, 0, 0], ["Bi", "2c", 0, 0.5, 0.25], ["Cr", "2b", 0, 0, 0.5], ["Cr", "2d", 0, 0.5, 0.75], ["O", "8g", 0.1232, 0.2398, 0.4201], ["O", "8g", 0.1295, 0.7435, 0.8259]], "relaxed_in": "r²SCAN", "starting_structure": "a measured one from the Crystallography Open Database"}, "ground_state": {"method": "r²SCAN", "program": "our DFT code", "energy_above_hull_meV_per_atom": 0, "magnetic_order": "none"}, "notes_on_the_results": {"notes": ["By its imaginary polar vibration the perfect crystal would distort at 0 K, and these numbers are for the undistorted form.", "Charges from +2 to −6 were calculated, in a supercell of 60 atoms whose images lie 9.9 Å apart. There, at one mean-value k-point, away from Γ, VASP relaxed 65 defect structures with PBEsol, and then, with r²SCAN, the best at each charge that the defect held. A relaxation stops, often at its first step in the second functional, once it is predicted to gain under 4 meV more in the first or 8 meV in the second, and that gain is counted. One that runs out of steps may have up to 50 meV left. The size correction (after Kumagai and Oba) uses a static permittivity taken as 139 to over 200 by axis. In our DFT code's perturbation theory with r²SCAN a polar vibration is imaginary, at 24i cm⁻¹, so the crystal has no static permittivity of its own, and that vibration is taken as real and very soft. Of two sites it is on the one that is lowest at a charge of −6, by 4.14 eV in PBEsol. Its other charges were started only there, and on another site its levels may differ.", "VASP then ran DD-RSH-CAM on nine of the defect's structures and on the perfect cell, with the atoms held. Those are the states that were stable in r²SCAN or might become so, and the hybrid hasn't tested any other charge. The valence-band top is the perfect cell's highest level, moved by r²SCAN's step from its k-point to the true top, and the gap of 3.3 eV is DD-RSH-CAM's by our DFT code. These values leave out spin–orbit coupling, which narrows the ground state's gap by 0.21 eV. DD-RSH-CAM's share of exact exchange falls from 100% at short range to 15% at long range, which is the inverse of the crystal's electronic permittivity, and is half way between at 0.3 Å. Where a band edge is made of d levels whose shell isn't full, DD-RSH-CAM's gap can be far too wide: by 1 to 3 eV in the monoxides from MnO to NiO (Liu et al., 2020, J. Phys.: Condens. Matter 32, 015502). In our tests it is 0.7 eV too wide in TiO₂, whose shell is empty, and in LiCoO₂, whose cobalt has no moment, it is 6.5 eV where HSE06 gives 4.2.", "The study in r²SCAN has these doubts. The closed shell at a charge of 0 came out unstable beside a stable open one, from whose structure it wasn't started. So a lower form or spin of it may have been missed, and its energy and levels aren't settled. That charge may be the lowest in mid-gap, so the energy there isn't settled. A separate search, for the crystal's doping limits, found this defect lower, with a formation energy at the valence-band top of 15.23 eV at a charge of −7, though perhaps on another site. So a stable charge or a level may be missing or wrong here. The hybrid ran only on its structures, so a level beside a charge of 0 isn't settled here either.", "As the Fermi level rises through the gap, the defect's charge seems to go from +2 to +1, then −2, then −6. (+2/+1) lies 0.44 eV above the valence-band top and 2.86 eV below the conduction-band bottom. (+1/−2) isn't settled, and came out 1.87 eV above the valence-band top and 1.43 eV below the conduction-band bottom. It takes more than one electron at once, but there the charge 0 lies 0.03 eV higher and −1 lies 0.01 eV higher, so near that a negative U isn't shown. (−2/−6) lies 2.17 eV above the valence-band top and 1.13 eV below the conduction-band bottom. It takes more than one electron at once (negative U), and there the charge −3 lies 0.20 eV higher, −4 lies 0.73 eV higher and −5 lies 0.74 eV higher.", "Counting from the valence-band top, the study from r²SCAN's energies, in HSE06's gap of 2.5 eV, has (+2/+1) at 0.94 eV; (+1/−6) at 1.50 eV. That puts (+2/+1) 1.60 eV and (+1/−6) 1.04 eV below HSE06's conduction-band bottom. Not all of that study's levels are settled.", "At a charge of −6, its 4 nearest O (at first 1.65 Å away) move about 0.3 Å outwards. At a charge of −2, with two unpaired electrons and 88% of the atoms' spin on two O, its 4 nearest O (at first 1.65 Å away) move by up to 0.3 Å outwards and 0.6 Å inwards, and two O have formed a bond of 1.24 Å. At a charge of +1, with one unpaired electron and 77% of the atoms' spin on two O, one O atom nearby moves 2.0 Å, into the empty site, and then has 1 O at 1.29 Å, while one other O atom moves 1.4 Å towards the site, and 4 atoms have between them formed 2 O–O bonds of 1.29 Å. At a charge of +2, one O atom nearby moves 2.0 Å, into the empty site, and then has 1 O at 1.25 Å, while one other O atom moves 1.4 Å, and 4 atoms have between them formed 2 O–O bonds of 1.25 Å.", "At a charge of +1, DD-RSH-CAM leaves a force of 2.8 eV/Å, net of any in the perfect cell, on an atom, so that state might gain up to some tenths of an eV by relaxing.", "At a charge of +2 and 0 at least one starting structure didn't settle, or rearranged the whole cell, and is left out. At a charge of −4 or above, the vacancy's holes can bond the anions around it in many ways. So further starting structures brought those anions together, or moved one towards the empty site. The most promising new structures, if any, were also relaxed in r²SCAN, and count where it finds them clearly lower. A still lower one isn't ruled out. At a charge of −6 the correction for the cell's size is 1.0 eV. It takes the charge as a point, and hasn't been tested here at so high a charge, so what rests on that state is less sure than usual."], "on_the_method": {"known_error": "This sort of defect wasn't checked systematically, but donors' levels deeper than 0.1 eV were 0.4 eV from measured ones on average, and anion vacancies' 0.2 eV."}}, "run_times": {"this_property": ["Our DFT code, r²SCAN DFPT permittivity and Born charges with their ground state (12 atoms, 128 k-points, further k-points of its own for the field's response): 10 s on 16 vCPUs (Intel Xeon).", "Our DFT code, RPA@r²SCAN dielectric matrix at one q-point with its ground state (12 atoms, 9 k-points, 1,341 empty bands, 150 eV screening cutoff): 63 s on 16 vCPUs (Intel Xeon).", "Our DFT code, DD-RSH-CAM single point (12 atoms, 75 k-points): 41 s on 16 vCPUs (Intel Xeon).", "Our DFT code, DD-RSH-CAM's screened stand-in single point with band energies (12 atoms, 75 k-points, bands at 5 k-points): 73 s on 16 vCPUs (Intel Xeon).", "Our DFT code, r²SCAN single point (12 atoms, 75 k-points): 8 s on 4 vCPUs (Intel Xeon).", "Our DFT code, HSE06 single point with band energies (12 atoms, 75 k-points, bands at 5 k-points): 2.1 min on 16 vCPUs (Intel Xeon).", "Our DFT code, r²SCAN single point with band energies (12 atoms, 128 k-points, bands at 4 k-points): 11 s on 4 vCPUs (Intel Xeon).", "Our DFT code, r²SCAN DFPT Γ-point phonons, permittivity and Born charges with their ground state (12 atoms, 128 k-points, further k-points of its own for the field's response): 30 s on 16 vCPUs (AMD EPYC).", "Our DFT code, r²SCAN DFPT Γ-point phonons with their ground state (12 atoms, 432 k-points): 62 s on 16 vCPUs (AMD EPYC).", "pydefect, finite-size charge corrections, 78 runs: 2 to 5 s each on 4 vCPUs, summing to 3.6 min.", "Its runs, timed or not, include those on the perfect crystal, and the semilocal search for the defect's structures."]}}